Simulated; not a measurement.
{"title": "Cd in place of Ga, by its depth in GaAs(111)A-2×2", "sort": "surface segregation", "process": "epitaxy on GaAs from the vapour, or its doping, pretreatment or contamination", "equation": "Cd (deep) + Ga (shallow) → Cd (shallow) + Ga (deep)", "surface": "GaAs(111)A-2×2: one Ga vacancy in each 2×2 unit. It is clean.", "series": [{"series": "surface segregation, as the dopant changes (its sublattice: cation sites; crystal: GaAs; face: (111)A-2×2; cover: none)", "what_changes": "the dopant", "here": "Cd"}, {"series": "surface segregation, as the face changes (dopant: Cd; its sublattice: cation sites; crystal: GaAs; cover: none)", "what_changes": "the face", "here": "(111)A-2×2"}], "method": {"slab": "The slab has 10 atomic layers, and was built at the bulk's r²SCAN+rVV10 lattice constants. Its lowest two layers are held, as is the underside's ending of H on three dangling bonds in four. The top's reconstruction and cover were chosen, and weren't tested against others. The dopant was relaxed from the lattice's sites. No other form, such as an interstitial, was searched for. For this record DFT relaxed all but the 33 held atoms of the slab's 126 (CdGa₅₆As₆₀H₉), in a periodic cell of 13.83 by 13.83 Å at 60° (1.66 nm²) that is 27.5 Å high.", "dft": "Plane-wave PAW DFT in our DFT code, with a cutoff of 510 eV (around which the plane waves fade out), a 2×2 mesh of k-points shifted from Γ by 0.5 and 0.5 of a step, Gaussian smearing of 0.02 eV and a dipole correction. Structures were converged on r²SCAN+rVV10's own forces, to 0.03 eV/Å unless a doubt says otherwise, by our optimiser, in which a learned potential only chooses the next point. Each energy is then a single point with a search for lower electronic states, magnetic ones included. The values in HSE06-D3(BJ), rev-vdW-DF2 and RPBE are such single points on r²SCAN+rVV10's structures, and not those methods' own minima or saddles. RPBE has no dispersion term, so can put a state that dispersion binds, as it does a large adsorbed molecule, far too high.", "search": "Each slab was relaxed by DFT from the built lattice, with no search for rebuilt forms, so a lower form may exist.", "warnings": "The optimiser's points go through the program's interface for dynamics, which can warn of a trajectory's energy whenever the search jumps to an unrelated structure. A real change of electronic state at a given structure shows against its single point, and is then listed as a doubt."}, "known_errors": ["This sort of step missed our check against measurements. Against 6 measured segregation enthalpies on Si(001) and Ge(001), r²SCAN+rVV10 was off by 0.29 eV on average (53% of their mean size), and too low in 4. On the same structures the error was 0.30 eV (53%) in HSE06-D3(BJ), 0.26 eV (47%) in rev-vdW-DF2, 0.28 eV (51%) in RPBE. Of 9 differences over 0.3 eV between those cases, r²SCAN+rVV10 had the right sign in 8, and was off by 0.39 eV (72%) on average. The references are all one laboratory's, from growth that may not have reached equilibrium, and no compound was checked.", "On our structures, mostly of non-metals, VASP's single points repeated 133 of r²SCAN+rVV10's barriers to 0.008 eV on average (1% of their mean size), and 159 reaction energies to 0.012 eV (1%). A finer k-mesh moved such values by under 0.01 eV on average (under 1%), and by 0.17 eV at most.", "Segregation energies can depend more on the k-mesh than that average, where the dopant gives a carrier. A dopant can also give its carrier to the surface's own states, and its energy then needn't have levelled off by the deep reference's layer.", "Energies are electronic ones, extrapolated to no smearing, with no zero-point, thermal or entropy terms and no spin–orbit coupling. They hold for this slab and coverage, and the slab's size wasn't varied for this case."], "values": [{"quantity": "segregation energy to the top atomic layer", "definition": "The neutral slab's energy with the Cd atom there, less that with it in the fifth atomic layer, so it's negative where the shallower site is favoured. There is one Cd atom to 166 Å² of the face, so neither state is the dilute bulk's. Where a layer has several such sites, the lowest counts.", "eV": {"r²SCAN+rVV10": -0.55, "HSE06-D3(BJ)": -0.62, "rev-vdW-DF2": -0.45, "RPBE": -0.46}, "agreement": "The slab's 3 methods with dispersion agree on the sign, and span 0.17 eV, or 31% of r²SCAN+rVV10's value. RPBE, without dispersion, has the same sign as r²SCAN+rVV10."}, {"quantity": "segregation energy to the third atomic layer", "definition": "As for the value before, at this site.", "eV": {"r²SCAN+rVV10": -0.29, "HSE06-D3(BJ)": -0.28, "rev-vdW-DF2": -0.25, "RPBE": -0.25}, "agreement": "The slab's 3 methods with dispersion agree on the sign, and span 0.04 eV, or 14% of r²SCAN+rVV10's value. RPBE, without dispersion, has the same sign as r²SCAN+rVV10."}], "notes": ["HSE06-D3(BJ)'s values are less sure, since the program warned of the state “Cd in the fifth atomic layer” (excitonic instability).", "In HSE06-D3(BJ) the total moment of 3 of the states doesn't fit the number of electrons, since levels are partly filled over the k-points. A state with a gap may lie lower in that method."], "states": {"about": "All of these are r²SCAN+rVV10's, unless a key names another method. An atom's number is its place in the cell, and a bonded neighbour is any atom within about 1.3 times the sum of the covalent radii, which at a saddle can be a mere contact. A slab's gap and edges are those of the whole thin slab at its k-points, surface states and underside included, so they aren't the material's own. Those points omit Γ, so they can overstate even the slab's gap, and serve only to compare states. The dipole is the whole cell's, and is positive where its positive end is on top.", "each": [{"state": "Cd in the top atomic layer", "formula": "CdGa₅₆As₆₀H₉", "forms_relaxed_by_dft": 1, "bonded_neighbours_Å": {"Cd4": "As17 2.56, As13 2.58, As14 2.63"}, "bader_charges_e": {"Cd4": 0.48}, "gap_eV": {"r²SCAN+rVV10": 0.0, "HSE06-D3(BJ)": 0.0}, "dipole_e_Å": 0.02, "positions_Å": "Cd4 9.43 3.98 20.89; As13 10.32 1.57 20.66; As14 6.81 3.98 20.65; As17 10.33 6.37 20.66"}, {"state": "Cd in the third atomic layer", "formula": "CdGa₅₆As₆₀H₉", "forms_relaxed_by_dft": 2, "bonded_neighbours_Å": {"Cd25": "As37 2.61, As35 2.62, As39 2.63, As13 2.69"}, "bader_charges_e": {"Cd25": 0.49}, "gap_eV": {"r²SCAN+rVV10": 0.0, "HSE06-D3(BJ)": 0.0}, "dipole_e_Å": -0.04, "positions_Å": "As13 10.24 1.73 21.14; Cd25 10.36 1.97 18.46; As35 11.56 -0.06 17.32; As37 8.02 1.99 17.32; As39 11.56 4.02 17.33"}, {"state": "Cd in the fifth atomic layer", "formula": "CdGa₅₆As₆₀H₉", "forms_relaxed_by_dft": 2, "bonded_neighbours_Å": {"Cd51": "As39 2.57, As65 2.57, As63 2.57, As61 2.58"}, "bader_charges_e": {"Cd51": 0.52}, "gap_eV": {"r²SCAN+rVV10": 0.0, "HSE06-D3(BJ)": 0.0}, "dipole_e_Å": 0.04, "positions_Å": "As39 11.54 3.98 17.48; Cd51 11.53 3.99 14.91; As61 12.74 1.90 13.99; As63 9.13 3.98 14.00; As65 12.74 6.07 14.00"}]}, "run_times": ["r²SCAN+rVV10 relaxation in our DFT code, with the learned potential PET-MAD choosing the steps, 5 runs (126 atoms): 2,345 to 5,918 s each on 32 vCPUs (AMD EPYC, Intel Xeon).", "r²SCAN+rVV10 single point in our DFT code, with a search for lower electronic states, 5 runs (126 atoms): 325 to 757 s each on 32 vCPUs (AMD EPYC, Intel Xeon).", "rev-vdW-DF2 single point in our DFT code, with a search for lower electronic states, 3 runs (126 atoms): 222 to 550 s each on 32 vCPUs (AMD EPYC, Intel Xeon).", "RPBE single point in our DFT code, with a search for lower electronic states, 3 runs (126 atoms): 282 to 858 s each on 32 vCPUs (AMD EPYC, Intel Xeon).", "HSE06-D3(BJ) single point in our DFT code, with a search for lower electronic states, 3 runs (126 atoms): 45 to 72 s each on one H100."]}